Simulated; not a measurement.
{"formula": "Ba5Ru2O10", "space_group": "C222_1", "property": "infrared spectrum", "method": {"name": "r²SCAN, from the harmonic vibrations at Γ and the Born charges, with those charges from Berry phases, and with the electronic permittivity in HSE06", "program": "dft", "known_error": "In our tests of r²SCAN on 200 measured infrared and Raman lines of 41 crystals, half of the frequencies were within 1.6% and nine in ten within 7%, soft ones worst, but no intensity was compared with a measurement; none of those tests was on a magnet."}, "notes": ["In our tests HSE06's electronic permittivity was 5% below the measured one in MnO, and 7 to 25% below PBEsol+U's in four oxides.", "By symmetry, the optical modes are 24A, seen in Raman spectra alone; and 26B1 + 24B2 + 25B3, seen in both Raman and infrared spectra.", "Only a few kinds of bond are examined in naming a mode's motion, so it may also stretch others.", "The magnetic order has less symmetry than the atoms, and the modes are averaged over its domains, so any splitting that it causes is left out.", "The lines are at their harmonic, transverse frequencies. Stability away from Γ wasn't calculated. Intensities are areas, averaged over directions and for a mole of the formula as it's written. A relative one has the largest as 100, and is null where symmetry forbids the line. Brackets give the direction of the field that is absorbed. Only the main shares of the kinetic energy are given.", "The remaining notes are on the crystal's structure and ground state.", "r²SCAN can choose the wrong magnetic order, or give one to a crystal that really has none."], "caution": "Some of these results are doubtful; see the notes after them.", "structure": {"cell": {"a": 5.976, "b": 10.368, "c": 17.887}, "sites": [["Ba", "4b", 0, 0.1651, 0.25], ["Ba", "8c", 0.0038, 0.4985, 0.1346], ["Ba", "8c", 0.0288, 0.1625, 0.4851], ["Ru", "8c", 0.0028, 0.168, 0.8262], ["O", "4a", 0.6194, 0, 0], ["O", "4b", 0, 0.6843, 0.25], ["O", "8c", 0.0171, 0.0131, 0.8817], ["O", "8c", 0.2216, 0.095, 0.748], ["O", "8c", 0.2242, 0.2465, 0.6156], ["O", "8c", 0.2386, 0.2429, 0.8817]], "relaxed_in": "r²SCAN", "starting_structure": "a guess, made by putting other elements into another crystal's structure, and relaxing or resizing it with learned potentials"}, "values": {"infrared_active_lines": 75, "strongest_line_cm-1": 601, "its_intensity_km_per_mol": 2198, "total_intensity_km_per_mol": 14419, "highest_polar_longitudinal_frequency_cm-1": 741, "lines": [{"frequency_cm-1": 40, "symmetry": "B1 (∥ c)", "relative_intensity": 0, "raman_active": true, "kinetic_energy": "Ba 63%, O 23%"}, {"frequency_cm-1": 42, "symmetry": "A", "relative_intensity": null, "raman_active": true, "kinetic_energy": "Ba 66%, O 19%, Ru 16%"}, {"frequency_cm-1": 49, "symmetry": "B1 (∥ c)", "relative_intensity": 0, "raman_active": true, "kinetic_energy": "Ba 70%, Ru 16%"}, {"frequency_cm-1": 50, "symmetry": "A", "relative_intensity": null, "raman_active": true, "kinetic_energy": "Ba 74%"}, {"frequency_cm-1": 65, "symmetry": "B3 (∥ a)", "relative_intensity": 0, "raman_active": true, "kinetic_energy": "Ba 98%"}, {"frequency_cm-1": 69, "symmetry": "B3 (∥ a)", "relative_intensity": 0, "raman_active": true, "kinetic_energy": "O 95%", "motion": "turns Ru₂O₉ groups"}, {"frequency_cm-1": 69, "symmetry": "B2 (∥ b)", "relative_intensity": 2, "raman_active": true, "kinetic_energy": "Ba 91%"}, {"frequency_cm-1": 74, "symmetry": "B1 (∥ c)", "relative_intensity": 0, "raman_active": true, "kinetic_energy": "O 82%, Ba 18%", "motion": "turns Ru₂O₉ groups"}, {"frequency_cm-1": 76, "symmetry": "B1 (∥ c)", "relative_intensity": 1, "raman_active": true, "kinetic_energy": "Ba 88%"}, {"frequency_cm-1": 76, "symmetry": "B3 (∥ a)", "relative_intensity": 0, "raman_active": true, "kinetic_energy": "Ba 96%"}, {"frequency_cm-1": 82, "symmetry": "B1 (∥ c)", "relative_intensity": 0, "raman_active": true, "kinetic_energy": "Ba 58%, O 38%"}, {"frequency_cm-1": 84, "symmetry": "B2 (∥ b)", "relative_intensity": 0, "raman_active": true, "kinetic_energy": "Ba 62%, O 22%, Ru 17%"}, {"frequency_cm-1": 86, "symmetry": "B3 (∥ a)", "relative_intensity": 0, "raman_active": true, "kinetic_energy": "Ba 84%"}, {"frequency_cm-1": 92, "symmetry": "B2 (∥ b)", "relative_intensity": 11, "raman_active": true, "kinetic_energy": "Ba 79%, O 17%"}, {"frequency_cm-1": 92, "symmetry": "B1 (∥ c)", "relative_intensity": 0, "raman_active": true, "kinetic_energy": "Ba 84%"}, {"frequency_cm-1": 92, "symmetry": "A", "relative_intensity": null, "raman_active": true, "kinetic_energy": "Ba 87%"}, {"frequency_cm-1": 94, "symmetry": "B3 (∥ a)", "relative_intensity": 3, "raman_active": true, "kinetic_energy": "Ba 85%"}, {"frequency_cm-1": 95, "symmetry": "A", "relative_intensity": null, "raman_active": true, "kinetic_energy": "Ba 93%"}, {"frequency_cm-1": 96, "symmetry": "B1 (∥ c)", "relative_intensity": 0, "raman_active": true, "kinetic_energy": "Ba 58%, O 33%"}, {"frequency_cm-1": 98, "symmetry": "B2 (∥ b)", "relative_intensity": 1, "raman_active": true, "kinetic_energy": "Ba 87%"}, {"frequency_cm-1": 100, "symmetry": "B3 (∥ a)", "relative_intensity": 3, "raman_active": true, "kinetic_energy": "O 53%, Ba 25%, Ru 22%", "motion": "turns Ru₂O₉ groups"}, {"frequency_cm-1": 101, "symmetry": "B2 (∥ b)", "relative_intensity": 6, "raman_active": true, "kinetic_energy": "Ba 45%, O 40%, Ru 15%"}, {"frequency_cm-1": 104, "symmetry": "A", "relative_intensity": null, "raman_active": true, "kinetic_energy": "Ba 60%, O 30%"}, {"frequency_cm-1": 105, "symmetry": "B1 (∥ c)", "relative_intensity": 0, "raman_active": true, "kinetic_energy": "Ba 85%"}, {"frequency_cm-1": 106, "symmetry": "A", "relative_intensity": null, "raman_active": true, "kinetic_energy": "Ba 76%"}, {"frequency_cm-1": 107, "symmetry": "B3 (∥ a)", "relative_intensity": 0, "raman_active": true, "kinetic_energy": "Ba 89%"}, {"frequency_cm-1": 109, "symmetry": "B2 (∥ b)", "relative_intensity": 18, "raman_active": true, "kinetic_energy": "Ba 71%, O 19%"}, {"frequency_cm-1": 115, "symmetry": "A", "relative_intensity": null, "raman_active": true, "kinetic_energy": "Ba 46%, O 27%, Ru 26%"}, {"frequency_cm-1": 116, "symmetry": "B1 (∥ c)", "relative_intensity": 0, "raman_active": true, "kinetic_energy": "Ba 58%, O 21%, Ru 20%"}, {"frequency_cm-1": 116, "symmetry": "B3 (∥ a)", "relative_intensity": 16, "raman_active": true, "kinetic_energy": "Ba 63%, O 21%, Ru 17%"}, {"frequency_cm-1": 120, "symmetry": "B3 (∥ a)", "relative_intensity": 14, "raman_active": true, "kinetic_energy": "Ba 72%"}, {"frequency_cm-1": 121, "symmetry": "B1 (∥ c)", "relative_intensity": 2, "raman_active": true, "kinetic_energy": "Ba 67%, O 24%"}, {"frequency_cm-1": 122, "symmetry": "B2 (∥ b)", "relative_intensity": 8, "raman_active": true, "kinetic_energy": "Ba 78%"}, {"frequency_cm-1": 127, "symmetry": "B2 (∥ b)", "relative_intensity": 0, "raman_active": true, "kinetic_energy": "Ba 83%"}, {"frequency_cm-1": 129, "symmetry": "A", "relative_intensity": null, "raman_active": true, "kinetic_energy": "Ba 84%"}, {"frequency_cm-1": 130, "symmetry": "B3 (∥ a)", "relative_intensity": 2, "raman_active": true, "kinetic_energy": "Ba 91%"}, {"frequency_cm-1": 133, "symmetry": "A", "relative_intensity": null, "raman_active": true, "kinetic_energy": "Ba 94%"}, {"frequency_cm-1": 148, "symmetry": "B2 (∥ b)", "relative_intensity": 1, "raman_active": true, "kinetic_energy": "O 82%"}, {"frequency_cm-1": 152, "symmetry": "B1 (∥ c)", "relative_intensity": 2, "raman_active": true, "kinetic_energy": "O 72%, Ba 19%"}, {"frequency_cm-1": 152, "symmetry": "A", "relative_intensity": null, "raman_active": true, "kinetic_energy": "O 92%", "motion": "bends Ru₂O₉ groups"}, {"frequency_cm-1": 155, "symmetry": "B2 (∥ b)", "relative_intensity": 0, "raman_active": true, "kinetic_energy": "O 94%", "motion": "bends Ru₂O₉ groups"}, {"frequency_cm-1": 155, "symmetry": "B3 (∥ a)", "relative_intensity": 0, "raman_active": true, "kinetic_energy": "Ru 61%, O 21%, Ba 18%", "motion": "shifts Ru₂O₉ groups"}, {"frequency_cm-1": 161, "symmetry": "B1 (∥ c)", "relative_intensity": 40, "raman_active": true, "kinetic_energy": "Ba 55%, O 27%, Ru 18%"}, {"frequency_cm-1": 186, "symmetry": "B3 (∥ a)", "relative_intensity": 2, "raman_active": true, "kinetic_energy": "O 90%", "motion": "bends Ru₂O₉ groups"}, {"frequency_cm-1": 187, "symmetry": "A", "relative_intensity": null, "raman_active": true, "kinetic_energy": "O 90%", "motion": "bends Ru₂O₉ groups"}, {"frequency_cm-1": 191, "symmetry": "B1 (∥ c)", "relative_intensity": 0, "raman_active": true, "kinetic_energy": "O 84%", "motion": "bends Ru₂O₉ groups"}, {"frequency_cm-1": 197, "symmetry": "B2 (∥ b)", "relative_intensity": 0, "raman_active": true, "kinetic_energy": "O 93%", "motion": "bends Ru₂O₉ groups"}, {"frequency_cm-1": 209, "symmetry": "A", "relative_intensity": null, "raman_active": true, "kinetic_energy": "O 78%, Ru 21%"}, {"frequency_cm-1": 209, "symmetry": "B3 (∥ a)", "relative_intensity": 13, "raman_active": true, "kinetic_energy": "O 93%"}, {"frequency_cm-1": 225, "symmetry": "B3 (∥ a)", "relative_intensity": 0, "raman_active": true, "kinetic_energy": "O 96%", "motion": "bends Ru₂O₉ groups"}, {"frequency_cm-1": 225, "symmetry": "B1 (∥ c)", "relative_intensity": 0, "raman_active": true, "kinetic_energy": "O 96%", "motion": "bends Ru₂O₉ groups"}, {"frequency_cm-1": 228, "symmetry": "A", "relative_intensity": null, "raman_active": true, "kinetic_energy": "Ru 66%, O 34%", "motion": "bends Ru₂O₉ groups"}, {"frequency_cm-1": 230, "symmetry": "B2 (∥ b)", "relative_intensity": 0, "raman_active": true, "kinetic_energy": "Ru 61%, O 23%, Ba 16%", "motion": "bends Ru₂O₉ groups"}, {"frequency_cm-1": 256, "symmetry": "A", "relative_intensity": null, "raman_active": true, "kinetic_energy": "O 62%, Ru 37%", "motion": "bends Ru₂O₉ groups"}, {"frequency_cm-1": 256, "symmetry": "B2 (∥ b)", "relative_intensity": 0, "raman_active": true, "kinetic_energy": "O 59%, Ru 38%", "motion": "bends Ru₂O₉ groups"}, {"frequency_cm-1": 258, "symmetry": "B1 (∥ c)", "relative_intensity": 0, "raman_active": true, "kinetic_energy": "O 62%, Ru 38%", "motion": "bends Ru₂O₉ groups"}, {"frequency_cm-1": 259, "symmetry": "B3 (∥ a)", "relative_intensity": 0, "raman_active": true, "kinetic_energy": "O 60%, Ru 38%", "motion": "bends Ru₂O₉ groups"}, {"frequency_cm-1": 307, "symmetry": "B3 (∥ a)", "relative_intensity": 0, "raman_active": true, "kinetic_energy": "O 92%", "motion": "bends Ru₂O₉ groups"}, {"frequency_cm-1": 308, "symmetry": "B2 (∥ b)", "relative_intensity": 0, "raman_active": true, "kinetic_energy": "O 88%", "motion": "bends Ru₂O₉ groups"}, {"frequency_cm-1": 308, "symmetry": "B1 (∥ c)", "relative_intensity": 0, "raman_active": true, "kinetic_energy": "O 94%", "motion": "bends Ru₂O₉ groups"}, {"frequency_cm-1": 311, "symmetry": "A", "relative_intensity": null, "raman_active": true, "kinetic_energy": "O 94%", "motion": "bends Ru₂O₉ groups"}, {"frequency_cm-1": 315, "symmetry": "B1 (∥ c)", "relative_intensity": 0, "raman_active": true, "kinetic_energy": "O 93%", "motion": "bends Ru₂O₉ groups"}, {"frequency_cm-1": 316, "symmetry": "B2 (∥ b)", "relative_intensity": 0, "raman_active": true, "kinetic_energy": "O 92%", "motion": "bends Ru₂O₉ groups"}, {"frequency_cm-1": 317, "symmetry": "A", "relative_intensity": null, "raman_active": true, "kinetic_energy": "O 89%", "motion": "bends Ru₂O₉ groups"}, {"frequency_cm-1": 318, "symmetry": "B3 (∥ a)", "relative_intensity": 0, "raman_active": true, "kinetic_energy": "O 95%", "motion": "bends Ru₂O₉ groups"}, {"frequency_cm-1": 331, "symmetry": "B1 (∥ c)", "relative_intensity": 93, "raman_active": true, "kinetic_energy": "O 73%, Ru 25%", "motion": "bends Ru₂O₉ groups"}, {"frequency_cm-1": 364, "symmetry": "A", "relative_intensity": null, "raman_active": true, "kinetic_energy": "O 86%", "motion": "bends Ru₂O₉ groups"}, {"frequency_cm-1": 364, "symmetry": "B3 (∥ a)", "relative_intensity": 3, "raman_active": true, "kinetic_energy": "O 86%", "motion": "bends Ru₂O₉ groups"}, {"frequency_cm-1": 365, "symmetry": "B2 (∥ b)", "relative_intensity": 4, "raman_active": true, "kinetic_energy": "O 86%", "motion": "bends Ru₂O₉ groups"}, {"frequency_cm-1": 365, "symmetry": "B1 (∥ c)", "relative_intensity": 2, "raman_active": true, "kinetic_energy": "O 85%", "motion": "bends Ru₂O₉ groups"}, {"frequency_cm-1": 367, "symmetry": "B2 (∥ b)", "relative_intensity": 0, "raman_active": true, "kinetic_energy": "O 92%", "motion": "bends Ru₂O₉ groups"}, {"frequency_cm-1": 368, "symmetry": "A", "relative_intensity": null, "raman_active": true, "kinetic_energy": "O 96%", "motion": "bends Ru₂O₉ groups"}, {"frequency_cm-1": 371, "symmetry": "B3 (∥ a)", "relative_intensity": 0, "raman_active": true, "kinetic_energy": "O 93%", "motion": "bends Ru₂O₉ groups"}, {"frequency_cm-1": 378, "symmetry": "B1 (∥ c)", "relative_intensity": 36, "raman_active": true, "kinetic_energy": "O 99%"}, {"frequency_cm-1": 421, "symmetry": "B3 (∥ a)", "relative_intensity": 0, "raman_active": true, "kinetic_energy": "O 100%", "motion": "stretches Ru–O antisymmetrically"}, {"frequency_cm-1": 422, "symmetry": "B1 (∥ c)", "relative_intensity": 0, "raman_active": true, "kinetic_energy": "O 100%", "motion": "stretches Ru–O antisymmetrically"}, {"frequency_cm-1": 425, "symmetry": "B2 (∥ b)", "relative_intensity": 0, "raman_active": true, "kinetic_energy": "O 100%", "motion": "stretches Ru–O antisymmetrically"}, {"frequency_cm-1": 426, "symmetry": "A", "relative_intensity": null, "raman_active": true, "kinetic_energy": "O 100%", "motion": "stretches Ru–O antisymmetrically"}, {"frequency_cm-1": 432, "symmetry": "B2 (∥ b)", "relative_intensity": 0, "raman_active": true, "kinetic_energy": "O 93%"}, {"frequency_cm-1": 483, "symmetry": "B2 (∥ b)", "relative_intensity": 31, "raman_active": true, "kinetic_energy": "O 89%", "motion": "stretches Ru–O"}, {"frequency_cm-1": 483, "symmetry": "A", "relative_intensity": null, "raman_active": true, "kinetic_energy": "O 89%", "motion": "stretches Ru–O"}, {"frequency_cm-1": 485, "symmetry": "B1 (∥ c)", "relative_intensity": 0, "raman_active": true, "kinetic_energy": "O 89%", "motion": "stretches Ru–O"}, {"frequency_cm-1": 486, "symmetry": "B3 (∥ a)", "relative_intensity": 30, "raman_active": true, "kinetic_energy": "O 89%", "motion": "stretches Ru–O"}, {"frequency_cm-1": 533, "symmetry": "B1 (∥ c)", "relative_intensity": 37, "raman_active": true, "kinetic_energy": "O 85%", "motion": "stretches Ru–O"}, {"frequency_cm-1": 566, "symmetry": "B3 (∥ a)", "relative_intensity": 1, "raman_active": true, "kinetic_energy": "O 88%", "motion": "stretches Ru–O"}, {"frequency_cm-1": 566, "symmetry": "A", "relative_intensity": null, "raman_active": true, "kinetic_energy": "O 89%", "motion": "stretches Ru–O symmetrically"}, {"frequency_cm-1": 569, "symmetry": "B2 (∥ b)", "relative_intensity": 0, "raman_active": true, "kinetic_energy": "O 90%", "motion": "stretches Ru–O symmetrically"}, {"frequency_cm-1": 583, "symmetry": "B2 (∥ b)", "relative_intensity": 3, "raman_active": true, "kinetic_energy": "O 90%", "motion": "stretches Ru–O antisymmetrically"}, {"frequency_cm-1": 585, "symmetry": "B3 (∥ a)", "relative_intensity": 7, "raman_active": true, "kinetic_energy": "O 90%", "motion": "stretches Ru–O antisymmetrically"}, {"frequency_cm-1": 585, "symmetry": "A", "relative_intensity": null, "raman_active": true, "kinetic_energy": "O 90%", "motion": "stretches Ru–O antisymmetrically"}, {"frequency_cm-1": 587, "symmetry": "B1 (∥ c)", "relative_intensity": 0, "raman_active": true, "kinetic_energy": "O 89%", "motion": "stretches Ru–O antisymmetrically"}, {"frequency_cm-1": 595, "symmetry": "B1 (∥ c)", "relative_intensity": 0, "raman_active": true, "kinetic_energy": "O 88%", "motion": "stretches Ru–O antisymmetrically"}, {"frequency_cm-1": 597, "symmetry": "B3 (∥ a)", "relative_intensity": 93, "raman_active": true, "kinetic_energy": "O 87%", "motion": "stretches Ru–O antisymmetrically"}, {"frequency_cm-1": 597, "symmetry": "A", "relative_intensity": null, "raman_active": true, "kinetic_energy": "O 86%", "motion": "stretches Ru–O antisymmetrically"}, {"frequency_cm-1": 601, "symmetry": "B2 (∥ b)", "relative_intensity": 100, "raman_active": true, "kinetic_energy": "O 86%", "motion": "stretches Ru–O antisymmetrically"}, {"frequency_cm-1": 680, "symmetry": "B1 (∥ c)", "relative_intensity": 60, "raman_active": true, "kinetic_energy": "O 97%", "motion": "stretches Ru–O symmetrically"}, {"frequency_cm-1": 729, "symmetry": "B3 (∥ a)", "relative_intensity": 2, "raman_active": true, "kinetic_energy": "O 92%", "motion": "stretches Ru–O symmetrically"}, {"frequency_cm-1": 733, "symmetry": "A", "relative_intensity": null, "raman_active": true, "kinetic_energy": "O 94%", "motion": "stretches Ru–O symmetrically"}, {"frequency_cm-1": 734, "symmetry": "B2 (∥ b)", "relative_intensity": 0, "raman_active": true, "kinetic_energy": "O 94%", "motion": "stretches Ru–O symmetrically"}]}, "ground_state": {"method": "r²SCAN", "program": "dft", "energy_above_hull_meV_per_atom": 0, "magnetic_order": "antiferromagnetic"}, "notes_on_the_results": {"notes": ["The second strongest line, at 597 cm⁻¹, is 93% as strong as the strongest, so a small error could make them change places.", "The Born charges, as means over directions and each element's atoms, are 2.97 for Ba, 4.41 for Ru and −2.37 for O. A line's dipole needn't follow from the mean Born charges, since their principal values run from 1.65 to 4.61 for Ba and from −4.35 to −1.27 for O.", "The remaining notes are on the crystal's structure and ground state.", "The crystal's relaxation began in space group Cmc2_1 with 34 atoms in the primitive cell, and didn't keep that symmetry.", "Without a U, the gap in r²SCAN of a compound with moments on an open d shell can be several times too narrow.", "The ground state leaves out spin–orbit coupling, which is strong on Ru, and can change or remove the moments, and with them the order and any gap."]}, "run_times": {"this_property": ["r²SCAN finite-difference Γ-point phonons with their ground state (68 atoms, 24 k-points, spin-polarised): 2.9 h on 16 vCPUs (Intel Xeon).", "r²SCAN single point with Berry-phase polarisation, 103 runs (68 atoms, 84 k-points, spin-polarised): 2.2 to 22 min each on 16 vCPUs, summing to 13 h.", "HSE06 single point (68 atoms, 8 k-points, spin-polarised): 5.5 min on 16 vCPUs (Intel Xeon).", "HSE06 DFPT permittivity and Born charges with their ground state (68 atoms, 8 k-points, further k-points of its own for the field's response, spin-polarised): 35 min on 32 vCPUs (Intel Xeon).", "Together these used 269 vCPU-hours."]}}